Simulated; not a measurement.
{"subject": "a clean grain boundary", "material": "Ir (fcc)", "boundary": "Σ5 (210)[001] symmetric tilt boundary", "method": "Plane-wave PAW DFT in our DFT code, at 0 K, without vibrations or spin–orbit coupling. The cell is a periodic bicrystal of 30 atoms, with two equivalent boundaries about 13 Å apart. r²SCAN relaxed its atoms (to 0.01 eV/Å, from a shaken start in place of the program's test for saddles) and its third vector, with the other two held at r²SCAN's bulk lattice. The boundary's energy is the bicrystal's excess over the perfect crystal, on the same k-points in the plane. The work of separation is the energy to part one boundary into two faces in the same repeat, so it has no plastic work and no larger reconstruction. The faces are as the cut leaves them, and may keep part of the boundary. r²SCAN relaxed the faces on a coarser mesh, and their energy is on the bicrystal's. The values in PBEsol and RPBE are single points on r²SCAN's structures, scaled evenly to each method's own bulk volume. The bicrystal's mesh has 190 k-points, a Gaussian smearing of 0.15 eV is extrapolated to none, and the smooth cutoff's middle is 570 eV in r²SCAN, 450 eV in PBEsol and 450 eV in RPBE. The search for lower electronic states was on for these energies.", "search": "Potentials only proposed the structures. 5,099 trials, many with annealing, varied the grains' slide and the boundary's number of atoms, in repeats of up to 6 coincidence cells. Most ran on the learned potential NEP89, and the learned potential PET-MAD ranked the best. The first two searches, which were independent, did not end on the same energy. r²SCAN relaxed 3 candidates, and this is the lowest that ended soundly, or the simplest within 0.003 J/m² plus 0.7% of it. The cut is the weakest that the potential found among 12 flat and wavy ones.", "lab_check": "This sort missed its lab check, of clean boundaries in metals. The median of three of our higher-energy boundaries stood for a polycrystal. The energies were measured hot, and ours are at 0 K. Works of separation are unchecked.", "our_tests": "These are of samples from all our crystals. Of 62 boundaries searched again, about three times as long and from other seeds, 4 fell by 3 to 5% in energy and no other by over 1%. In 30, grains 1.7 times as thick changed the energy by 1.3% on average (at most 6.5%), and the excess volume by 0.03 Å (10% of its mean). Relaxing 13 again, with no symmetry and the program's own tolerances and test for saddles, left 12 within 0.5%, while one grain of the other transformed. On six, VASP's r²SCAN was within 3% of our DFT code's in the work of separation, and in the energy within 4%, or 0.003 J/m² for a twin of 0.02.", "geometry": {"relation": "The upper grain is the lower one turned by 180° about the boundary's normal.", "disorientation_deg": 36.9, "lower_grain's_directions": {"x": "[001]", "y": "[1-20]"}, "r²SCAN_lattice_constants_A": [3.845, 3.845, 3.845], "in_series": ["symmetric tilt about [001], at 53.1° (the tilt angle, which is 0° on (100))", "symmetric tilt about [11-2], at 101.5° (the tilt angle, which is 0° on (1-10))", "the misorientation of the (310) twin, on other planes through [001], at 45.0° (the plane's inclination to (310))"]}, "boundary_energy_J_m2": {"r²SCAN": 1.634, "PBEsol": 1.799, "RPBE": 1.504}, "work_of_separation_J_m2": {"r²SCAN": 5.07, "PBEsol": 5.34, "RPBE": 4.14}, "agreement": "The methods agree on the sign of the boundary's energy, and span 18% of r²SCAN's value. The methods agree on the sign of the work of separation, and span 24% of r²SCAN's value.", "r²SCAN_form": {"about": "A bond joins atoms within 3.28 Å. An atom is disturbed if its nearest shells, of twelve or more atoms, lie, as a root mean square, over a tenth of the shortest bond from their places in either grain. A hole's radius is the distance from its middle to the nearest nucleus. Counts are for one boundary.", "excess_volume_A3_per_A2": 0.4, "repeat_in_coincidence_cells": 1, "repeat's_area_A2": 16.5, "the_boundary's_plane_is": "a mirror", "disturbed_atoms_per_nm2": 30.3, "net_bonds_missing_per_nm2": 18.2, "bonds_cut_in_separation_per_nm2": 42.4, "shortest_distances_A": {"bicrystal": {"Ir–Ir": 2.41}, "bulk": {"Ir–Ir": 2.72}}, "roomiest_hole's_radius_A": {"bicrystal": 2.25, "bulk": 1.92}}, "r²SCAN_sites": {"about": "The 3 most disturbed of the boundary's unlike sites, and then the bulk's.", "columns": ["element", "height_over_the_boundary_A", "in_each_repeat", "bonds", "shortest_bond_A", "mean_bond_A", "voronoi_volume_A3", "bader_charge_e"], "rows": [["Ir", 0.01, 1, 12, 2.8, 2.85, 16.9, -0.03], ["Ir", 1.2, 2, 10, 2.41, 2.68, 14.9, -0.01], ["Ir", 1.87, 2, 11, 2.62, 2.74, 15.5, 0.0], ["Ir", "bulk", null, 12, 2.72, 2.72, 14.2, 0.0]]}, "r²SCAN_structure": {"about": "The relaxed bicrystal, in Cartesian Å. One boundary lies at z = 13.27, and the other at about 0.", "cell": [[3.845, 0.0, 0.0], [1.922, 4.299, 0.0], [0.0, 0.0, 26.601]], "atoms": ["Ir 3.84 0.48 1.17", "Ir 3.84 3.02 1.84", "Ir 1.92 1.30 2.75", "Ir 1.92 3.86 3.64", "Ir 3.84 2.16 4.45", "Ir 1.92 0.43 5.33", "Ir 1.92 3.02 6.23", "Ir 3.84 1.31 7.01", "Ir 3.84 3.89 7.91", "Ir 1.92 2.17 8.79", "Ir 3.84 0.47 9.59", "Ir 3.84 3.02 10.49", "Ir 1.92 1.30 11.40", "Ir 1.92 3.85 12.07", "Ir 3.84 2.09 13.28", "Ir 1.92 3.82 14.47", "Ir 1.92 1.28 15.14", "Ir 3.84 3.00 16.05", "Ir 3.84 0.44 16.94", "Ir 1.92 2.14 17.75", "Ir 3.84 3.87 18.63", "Ir 3.84 1.28 19.53", "Ir 1.92 2.99 20.31", "Ir 1.92 0.41 21.21", "Ir 3.84 2.13 22.09", "Ir 1.92 3.83 22.89", "Ir 1.92 1.27 23.79", "Ir 3.84 3.00 24.70", "Ir 3.84 0.45 25.37", "Ir 1.92 2.21 26.58"]}, "run_times": ["search for the boundary's low forms, on the learned potential NEP89 (in LAMMPS) and the learned potential PET-MAD, 5 runs: 534 to 599 s each on 16 vCPUs (AMD EPYC).", "r²SCAN relaxation of the bulk, in our DFT code (1 atoms): 14 s on 16 vCPUs (AMD EPYC).", "r²SCAN relaxation of one form of the boundary, with single points of it and of the perfect crystal, in our DFT code, 3 runs (28 to 30 atoms): 186 to 219 s each on 8 vCPUs (AMD EPYC).", "search for the boundary's lowest vacancy and self-interstitial, on the search's potentials (150 atoms): 103 s on 16 vCPUs (AMD EPYC).", "r²SCAN relaxation of the boundary's supercell, in our DFT code, 2 runs (150 atoms): 100 to 198 s each on 16 vCPUs (AMD EPYC).", "search for the weakest cut, on the learned potential PET-MAD (30 atoms): 33 s on 16 vCPUs (AMD EPYC).", "r²SCAN relaxation and single point of the cleaved cell, in our DFT code (30 atoms): 353 s on 16 vCPUs (AMD EPYC).", "r²SCAN single points of the bicrystal and the perfect crystal, in our DFT code (30 atoms): 389 s on 16 vCPUs (AMD EPYC).", "PBEsol relaxation of the bulk, in our DFT code (1 atoms): 16 s on 16 vCPUs (AMD EPYC).", "PBEsol single points of the bicrystal and the perfect crystal, in our DFT code (30 atoms): 176 s on 8 vCPUs (AMD EPYC).", "PBEsol single point of the cleaved cell, in our DFT code (30 atoms): 99 s on 16 vCPUs (AMD EPYC).", "RPBE relaxation of the bulk, in our DFT code (1 atoms): 12 s on 16 vCPUs (AMD EPYC).", "RPBE single points of the bicrystal and the perfect crystal, in our DFT code (30 atoms): 187 s on 8 vCPUs (AMD EPYC).", "RPBE single point of the cleaved cell, in our DFT code (30 atoms): 103 s on 16 vCPUs (AMD EPYC)."]}